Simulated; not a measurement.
{"title": "AsH₃(g) → AsH₂* + H*, at two neighbouring rebonded atoms at a step's foot (bare Si and bare Si) on otherwise H-covered Si(001)-2×1 with rebonded SB steps", "sort": "dissociative adsorption", "process": "epitaxy on Si from the vapour, or its doping, pretreatment or contamination", "equation": "AsH₃(g) → AsH₂* + H*", "surface": "H-covered Si(001)-2×1 with rebonded SB steps: a strip of the top layer, three dimers long, that repeats every eight surface spacings. The steps cross its dimer rows, and the lower terrace's first atoms are bonded to their edges. Each dangling bond bears H, except at the reacting site. The site is two neighbouring rebonded atoms at a step's foot (Si and Si), which are bare. What it costs to uncover a site isn't counted. In the equation, * marks a group on the surface.", "molecules": ["arsine"], "series": [{"series": "dissociative adsorption, as the face changes (reaction: AsH₃(g) → AsH₂* + H*; crystal: Si; cover of the other sites: H)", "what_changes": "the face", "here": "(001)-2×1 with rebonded SB steps, at two neighbouring rebonded atoms at a step's foot (bare Si and bare Si)"}, {"series": "dissociative adsorption, as the reaction changes (crystal: Si; face: (001)-2×1 with rebonded SB steps; cover of the other sites: H; at two neighbouring rebonded atoms at a step's foot (bare Si and bare Si))", "what_changes": "the reaction", "here": "AsH₃(g) → AsH₂* + H*"}, {"series": "dissociative adsorption, as the cover of the other sites changes (reaction: AsH₃(g) → AsH₂* + H*; crystal: Si; face: (001)-2×1 with rebonded SB steps; at two neighbouring rebonded atoms at a step's foot (bare Si and bare Si))", "what_changes": "the cover of the other sites", "here": "H"}, {"series": "dissociative adsorption, as the site changes (reaction: AsH₃(g) → AsH₂* + H*; crystal: Si; face: (001)-2×1 with rebonded SB steps; cover of the other sites: H)", "what_changes": "the site", "here": "at two neighbouring rebonded atoms at a step's foot (bare Si and bare Si)"}, {"series": "dissociative adsorption, as the site's atoms change (reaction: AsH₃(g) → AsH₂* + H*; crystal: Si; face: (001)-2×1 with rebonded SB steps; cover of the other sites: H; site: two neighbouring rebonded atoms at a step's foot)", "what_changes": "the site's atoms", "here": "at two neighbouring rebonded atoms at a step's foot (bare Si and bare Si)"}], "method": {"slab": "The slab has 7 atomic layers, and was built at the bulk's r²SCAN+rVV10 lattice constants. Its lowest two layers are held, as is the underside's ending of H. The top's reconstruction and cover were chosen, and weren't tested against others. For this record DFT relaxed all but the 128 held atoms of the slab's 294 (Si₂₀₄H₉₀), in a periodic cell of 15.37 by 30.75 Å at 90° (4.73 nm²) that is 25 Å high.", "dft": "Plane-wave PAW DFT in our DFT code, with a cutoff of 510 eV (around which the plane waves fade out), the single k-point (0.25, 0.25), Gaussian smearing of 0.02 eV and a dipole correction. Each gas is one molecule in a box, at the same cutoff. Structures were converged on r²SCAN+rVV10's own forces, to 0.03 eV/Å unless a doubt says otherwise, by our optimiser, in which a learned potential only chooses the next point. Each energy is then a single point with a search for lower electronic states, magnetic ones included. The values in HSE06-D3(BJ), rev-vdW-DF2 and RPBE are such single points on r²SCAN+rVV10's structures, and not those methods' own minima or saddles. RPBE has no dispersion term, so can put a state that dispersion binds, as it does a large adsorbed molecule, far too high.", "search": "Paths were searched with the potential PET-MAD (PET-MAD-S 1.6, learned from r²SCAN without spin), with D3(BJ) added. From 2 choices of reacting atoms it relaxed 103 poses with the bonds half made, tried to climb from 9 of them to saddles, and drove the bonds from 10 other starts, and found 12 paths, repeats included. 3 of the lowest paths were then tried in DFT. The record gives one that runs downhill from the gas if there is one, and otherwise the lowest, preferring those without side reactions. A lower path, or another reaction altogether, may exist. Any barrier between the gas and the path's start wasn't searched for in DFT.", "zero_point_terms": "They are harmonic, from the vibrations of 11 atoms at and around the reacting bonds, with all the others held. Each is for r²SCAN+rVV10's own states, and needn't suit a method whose value is between others."}, "known_errors": ["This sort of step missed our check against measurements. Against 3 measured activation energies of hydrides' and HCl's sticking on Si(001) and Ge(001), with zero-point terms added and the lowest of our mechanisms for each, r²SCAN+rVV10 was off by 0.33 eV on average (98% of their mean size), and too low in each. On the same structures the error was 0.26 eV (77%) in HSE06-D3(BJ), 0.21 eV (62%) in rev-vdW-DF2, 0.19 eV (57%) in RPBE. An apparent activation energy of sticking is only a rough measure of the saddle's energy from the gas.", "In 94 random steps of this kind, a second search with two to four times the tries found a path more than 0.1 eV lower, or one with no barrier, in 6, where barriers averaged 1.0 eV. Six slower ones hadn't ended, and neither search can find a mechanism that wasn't among its routes.", "On our structures, mostly of non-metals, VASP's single points repeated 133 of r²SCAN+rVV10's barriers to 0.008 eV on average (1% of their mean size), and 159 reaction energies to 0.012 eV (1%). A finer k-mesh moved such values by under 0.01 eV on average (under 1%), and by 0.17 eV at most.", "Energies are electronic ones, extrapolated to no smearing, with no zero-point, thermal or entropy terms and no spin–orbit coupling. They hold for this slab and coverage, and the slab's size wasn't varied for this case."], "reacting_bonds": {"site_and_mechanism": "AsH₂ goes to a surface Si atom and H to the other", "bonds_to_form": ["As295–Si24", "H296–Si23"], "bonds_to_break": ["As295–H296"]}, "outcome": "No barrier was found along this path. DFT followed it downhill to the reacted state. It starts 0.10 eV below the reactants apart, with the gas's nearest atom 3.0 Å from one of the surface's. The gas can also stay whole, as the adsorbed complex, and the barrier from that is unknown.", "values": [{"quantity": "barrier from the path's start to its end", "definition": "No saddle was found, in r²SCAN+rVV10. The other methods didn't test that.", "eV": {"r²SCAN+rVV10": 0.0}}, {"quantity": "adsorption energy", "definition": "The energy of the adsorbed complex less that of the reactants apart. It's negative where the gas binds. In that state Si24–As295 formed already, though none of the step's bonds has parted. Only places near the reacting sites were searched.", "eV": {"r²SCAN+rVV10": -0.66, "HSE06-D3(BJ)": -0.88, "rev-vdW-DF2": -0.77, "RPBE": -0.36}, "agreement": "The slab's 3 methods with dispersion agree on the sign, and span 0.22 eV, or 33% of r²SCAN+rVV10's value. RPBE, without dispersion, has the same sign as r²SCAN+rVV10.", "zero_point_term_to_add_eV": {"r²SCAN+rVV10": 0.07}}, {"quantity": "reaction energy", "definition": "The energy of the path's end less that of the reactants apart. It's negative where the step releases energy. The product is the minimum in which this path ends, and may not be the lowest.", "eV": {"r²SCAN+rVV10": -2.72, "HSE06-D3(BJ)": -2.85, "rev-vdW-DF2": -2.69, "RPBE": -2.29}, "agreement": "The slab's 3 methods with dispersion agree on the sign, and span 0.16 eV, or 6% of r²SCAN+rVV10's value. RPBE, without dispersion, has the same sign as r²SCAN+rVV10.", "zero_point_term_to_add_eV": {"r²SCAN+rVV10": 0.06}}], "states": {"about": "All of these are r²SCAN+rVV10's, unless a key names another method. An atom's number is its place in the cell, and a bonded neighbour is any atom within about 1.3 times the sum of the covalent radii, which at a saddle can be a mere contact. Energies count from the surface before the step, with any arriving gas far away. Stiff vibrations are the harmonic ones above 1300 cm⁻¹, of the atoms around the reacting bonds alone. Bader's charges are left out where their basins were doubtful, and on a slab with covalent bonds between like atoms, where their signs can mislead. Löwdin's are on another scale, and are too positive by the electrons that their orbitals miss, as their mean shows. Atoms' moments are Hirshfeld's. A slab's gap and edges are those of the whole thin slab at its k-points, surface states and underside included, so they aren't the material's own. Those points omit Γ, so they can overstate even the slab's gap, and serve only to compare states. Where a molecule has no bound empty level, its LUMO is a state of its box. The dipole is the whole cell's, and is positive where its positive end is on top.", "in_order": [{"state": "the surface before the step", "is": "a minimum", "bonded_neighbours_Å": {"Si23": "Si55 2.37, Si54 2.38, Si27 2.50", "Si24": "Si55 2.37, Si56 2.38, Si28 2.50"}, "loewdin_charges_e": {"Si23": 0.04, "Si24": 0.04, "mean of all atoms": 0.04}, "moments_muB": {"cell": 0.0, "Si24": -0.59, "Si23": 0.59}, "gap_eV": {"r²SCAN+rVV10": 1.2, "HSE06-D3(BJ)": 1.56}, "band_edges_from_the_vacuum_eV": {"r²SCAN+rVV10": {"highest_filled": -5.09, "lowest_empty": -3.89}, "HSE06-D3(BJ)": {"highest_filled": -5.27, "lowest_empty": -3.71}}, "dipole_e_Å": 0.45}, {"state": "the arriving gas", "is": "a molecule of AsH₃", "lengths_Å": {"As295–H296": 1.52}, "stiff_vibrations_per_cm": [2189, 2204, 2204], "bonded_neighbours_Å": {"As295": "H298 1.52, H297 1.52, H296 1.52", "H296": "As295 1.52"}, "loewdin_charges_e": {"As295": 0.09, "H296": 0.03, "mean of all atoms": 0.04}, "homo_lumo_gap_eV": {"r²SCAN+rVV10": 6.79, "HSE06-D3(BJ)": 6.85}}, {"state": "the adsorbed complex", "is": "a minimum off the path, the lowest that was found with the gas whole, which may lie at another site", "energy_eV": -0.66, "lengths_Å": {"As295–H296": 1.49, "As295–Si24": 2.42, "As295–Si55": 3.71}, "stiff_vibrations_per_cm": [2238, 2262, 2297], "bonded_neighbours_Å": {"Si24": "Si55 2.38, Si56 2.39, Si28 2.51, As295 2.42", "Si55": "Si91 2.33, Si24 2.38, Si23 2.42, Si87 2.45", "As295": "H296 1.49, H298 1.50, H297 1.50, Si24 2.42", "H296": "As295 1.49"}, "loewdin_charges_e": {"Si24": 0.12, "Si55": 0.02, "As295": 0.45, "H296": 0.08, "mean of all atoms": 0.04}, "gap_eV": {"r²SCAN+rVV10": 0.93, "HSE06-D3(BJ)": 1.33}, "dipole_e_Å": 0.93}, {"state": "the path's start", "is": "no minimum, but the point from which DFT's free relaxation began, as the potential's search placed it", "energy_eV": -0.1, "lengths_Å": {"As295–Si24": 5.59, "H296–Si23": 3.01, "As295–H296": 1.52}}, {"state": "the path's end", "is": "a minimum", "energy_eV": -2.72, "lengths_Å": {"As295–Si24": 2.38, "H296–Si23": 1.49, "As295–H296": 4.03}, "stiff_vibrations_per_cm": [2148, 2154, 2165], "bonded_neighbours_Å": {"Si23": "H296 1.49, Si55 2.39, Si54 2.40, Si27 2.51", "Si24": "As295 2.38, Si55 2.39, Si56 2.40, Si28 2.51", "As295": "H297 1.52, H298 1.52, Si24 2.38", "H296": "Si23 1.49"}, "loewdin_charges_e": {"Si23": 0.17, "Si24": 0.14, "As295": 0.02, "H296": -0.05, "mean of all atoms": 0.04}, "gap_eV": {"r²SCAN+rVV10": 1.42, "HSE06-D3(BJ)": 1.85}, "dipole_e_Å": 0.45}]}, "structures": {"about": "Positions in Å of the reacting groups and the atoms that hold them, with the vacuum along +z. The slab is periodic in its plane, so two bonded atoms may be printed a cell apart. The minima and saddles are r²SCAN+rVV10's.", "the path's start": "Si23 7.70 10.65 13.69; Si24 11.51 10.65 13.70; Si27 7.75 13.15 13.56; Si28 11.47 13.15 13.56; Si54 5.76 9.87 12.55; Si55 9.61 9.82 12.55; Si56 13.46 9.87 12.56; As295 8.12 9.17 17.88; H296 7.69 9.84 16.59; H297 6.69 9.15 18.39; H298 7.95 7.80 17.26", "the path's end": "Si23 7.71 10.63 13.73; Si24 11.51 10.63 13.74; Si27 7.75 13.13 13.57; Si28 11.47 13.13 13.56; Si54 5.77 9.88 12.56; Si55 9.61 9.85 12.52; Si56 13.45 9.88 12.55; As295 11.65 9.88 16.00; H296 7.72 10.14 15.14; H297 10.16 10.13 16.25; H298 11.39 8.44 15.60"}, "run_times": ["relaxations with the learned potential PET-MAD and D3(BJ) (294 atoms): 71 s on 8 vCPUs (AMD EPYC).", "r²SCAN+rVV10 relaxation in our DFT code, with the learned potential PET-MAD choosing the steps, 8 runs (294 to 298 atoms): 147 to 1,146 s each on 16 vCPUs (AMD EPYC, Intel Xeon).", "a run of our DFT code that needed more memory, 13 runs (294 to 298 atoms): 142 to 2,040 s each on 16 vCPUs (AMD EPYC, Intel Xeon).", "r²SCAN+rVV10 single point in our DFT code, with a search for lower electronic states, 10 runs (294 to 298 atoms): 230 to 699 s each on 32 vCPUs (AMD EPYC).", "search for the step's paths with the learned potential PET-MAD and D3(BJ) (298 atoms): 3,286 s on 16 vCPUs (AMD EPYC).", "r²SCAN+rVV10 relaxation of a molecule in our DFT code, with the learned potential PET-MAD choosing the steps (4 atoms): 14 s on 8 vCPUs (AMD EPYC).", "r²SCAN+rVV10 single point of a molecule in our DFT code, with a search for lower electronic states (4 atoms): 15 s on 8 vCPUs (AMD EPYC).", "r²SCAN+rVV10 search for saddles and their ends in our DFT code, with the learned potential PET-MAD choosing the steps (298 atoms): 25,166 s on 32 vCPUs (AMD EPYC).", "rev-vdW-DF2 single point of a molecule in our DFT code, with a search for lower electronic states (4 atoms): 11 s on 8 vCPUs (AMD EPYC).", "RPBE single point of a molecule in our DFT code, with a search for lower electronic states (4 atoms): 7 s on 8 vCPUs (AMD EPYC).", "HSE06-D3(BJ) single point of a molecule in our DFT code, with a search for lower electronic states (4 atoms): 12 s on 8 vCPUs (AMD EPYC).", "rev-vdW-DF2 single point in our DFT code, with a search for lower electronic states (294 atoms): 193 s on 32 vCPUs (AMD EPYC).", "RPBE single point in our DFT code, with a search for lower electronic states (294 atoms): 296 s on 16 vCPUs (AMD EPYC).", "HSE06-D3(BJ) single point in our DFT code, with a search for lower electronic states (294 atoms): 47 s on one H200.", "rev-vdW-DF2 single points on 2 structures in our DFT code, with a search for lower electronic states (298 atoms): 353 s on 32 vCPUs (AMD EPYC).", "RPBE single points on 2 structures in our DFT code, with a search for lower electronic states (298 atoms): 465 s on 16 vCPUs (AMD EPYC).", "HSE06-D3(BJ) single points on 2 structures in our DFT code, with a search for lower electronic states (298 atoms): 88 s on one H200.", "r²SCAN+rVV10 force constants by finite differences in our DFT code, 3 runs (294 to 298 atoms): 2,585 to 4,461 s each on 16 vCPUs (AMD EPYC, Intel Xeon).", "r²SCAN+rVV10 force constants by finite differences in our DFT code (4 atoms): 38 s on 8 vCPUs (AMD EPYC)."]}